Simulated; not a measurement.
{"formula": "Mo2TeSe3", "space_group": "P-6m2", "property": "piezoelectric response", "method": {"name": "r²SCAN+rVV10, from the Berry phases and stresses of strained cells, the Born charges and the vibrations at Γ, at 0 K, with the response to a field in r²SCAN", "program": "dft", "known_error": "In our tests of r²SCAN on three crystals like wurtzite, d₃₃ was 2 to 20% from the measured one, and a soft crystal's coefficients, or those whose electrons' and atoms' parts largely cancel, can be much further off."}, "notes": ["The coefficients are the independent ones of one domain, in Voigt's notation, with x along a and y in the plane of a and b. e is for a held strain, and d for a free crystal. Both change sign in the inverted crystal.", "The values leave out spin–orbit coupling.", "The remaining notes are on the crystal's structure and ground state.", "Without spin–orbit coupling, a narrow gap in r²SCAN+rVV10 of a compound of Sb, Te, Hg or Tl can be too wide as well as too narrow."], "caution": "Some of these results are doubtful; see the notes after them.", "values": {"largest_longitudinal_e_C_per_m2": 0.05, "largest_longitudinal_d_pC_per_N": 0.4, "largest_shear_d_pC_per_N": 0.7, "size_of_hydrostatic_d_pC_per_N": 0.0, "largest_longitudinal_g_mV_m_per_N": 2.2, "largest_thickness_coupling_k2_percent": 0.0, "largest_shear_thickness_coupling_k2_percent": 0.0, "largest_clamped_film_e31f_C_per_m2": 0.06, "largest_harvesting_figure_GPa": 0.02, "e_C_per_m2": {"e22": -0.05}, "d_pC_per_N": {"d22": -0.4}, "elastic_constants_GPa": {"C11": 171, "C12": 41.8, "C13": 11.4, "C33": 47.1, "C44": 16.1}}, "structure": {"cell": {"a": 3.361, "c": 26.754}, "sites": [["Mo", "1a", 0, 0, 0], ["Mo", "1b", 0, 0, 0.5], ["Mo", "2h", "1/3", "2/3", 0.2428], ["Te", "2h", "1/3", "2/3", 0.4303], ["Se", "2g", 0, 0, 0.1815], ["Se", "2g", 0, 0, 0.3041], ["Se", "2h", "1/3", "2/3", 0.0613]], "relaxed_in": "r²SCAN+rVV10", "starting_structure": "a calculated one from the Alexandria database"}, "ground_state": {"method": "r²SCAN+rVV10", "program": "dft", "energy_above_hull_meV_per_atom": 23, "magnetic_order": "none"}, "notes_on_the_results": {"notes": ["The longitudinal e is largest in size along the lattice's [1 −1 0], at −0.05 C/m². Of that, +0.01 comes from the electrons with the atoms held, and −0.06 from the atoms' shifts, to which the vibration at 242 cm⁻¹ (73% Mo and 27% Te, by kinetic energy) gives −0.09.", "A plate's most nearly longitudinal thickness vibration has a coupling k² of under 0.1%, however the plate is cut. A shear thickness vibration's k² is under 0.1% in any cut.", "In a film that its substrate holds in the plane, the transverse coefficient e₃₁,f, which is the charge on its faces for a stretch in the plane, is up to 0.06 C/m² in size, with the film's normal along the lattice's [1 −1 0]. With that normal, e₃₁,f is +0.06 C/m² for a stretch along (x, y, z) = (0.50, 0.87, 0.00), against 0.00 for one across that. Of the +0.06, −0.02 comes from the electrons with the atoms held, and +0.08 from the atoms' shifts, to which the vibration at 242 cm⁻¹ (73% Mo and 27% Te, by kinetic energy) gives +0.12. The harvesting figure e₃₁,f²/ε is under 0.1 GPa.", "In size, the largest longitudinal d is 0.4 pC/N, along the lattice's [1 −1 0]. The largest voltage coefficient g of a plate with electrodes on its faces, which is d over the free crystal's permittivity, both along its normal, is 2.2 mV m/N, along the lattice's [1 −1 0]. The largest shear coefficient of any cut is 0.7 pC/N in size, with the field along a, and the shear in a plane that contains the field. The crystal isn't polar, so an equal pressure on all sides gives no polarisation.", "No total e here reaches 0.1 C/m², and two programs' values can differ by 0.02 C/m², so e and the figures that follow from it are rough.", "The lowest vibration at Γ, at 17 cm⁻¹, is too near zero to tell whether the crystal would distort."]}, "run_times": {"this_property": ["r²SCAN+rVV10 finite-difference Γ-point phonons with their ground state (12 atoms, 242 k-points): 4.5 min on 16 vCPUs (Intel Xeon).", "r²SCAN DFPT permittivity and Born charges with their ground state (12 atoms, 242 k-points, further k-points of its own for the field's response): 73 s on 16 vCPUs (Intel Xeon).", "r²SCAN+rVV10 single point with Berry-phase polarisation, 3 runs (12 atoms, 392 k-points): 87 to 88 s each on 4 vCPUs (Intel Xeon), summing to 4.4 min.", "r²SCAN+rVV10 single point with Berry-phase polarisation, 2 runs (12 atoms, 392 k-points): 46 to 50 s each on 16 vCPUs (Intel Xeon).", "Together these used 2.2 vCPU-hours."]}}